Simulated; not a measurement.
{"material": "amorphous SiO₂/largely crystalline HfO₂ with an oxide layer of 50% Ge and 50% La", "family": "dipole layers between amorphous silica and largely crystalline hafnia", "design": {"dopant": "Ge", "codopant": "La", "share": 50}, "added_cations_1e14_per_cm2": {"Ge": 3.63, "La": 3.63}, "method": "Learned potentials made this structure. NEP89 quenched the two films, and PET-MAD relaxed them, and then, with every mass set to 25 u, melted the middle of the stack at 5000 K, held it at 3200 K for 4.5 ps, cooled it to 1400 K in 9 ps and then to 100 K, and relaxed it. r²SCAN at 500 eV (PAW, Γ point, dipole correction) then relaxed it for up to 12 steps, towards 0.12 eV/Å. Atoms tagged 0 stayed where the potentials put them, and those tagged 2 moved as one body. The undoped stacks' and crystalline oxides' values were calculated beforehand in the DFT code, with the same PAW files. A threshold shift is the vacuum step of a blank, which is the same stack with a layer of HfO₂, less this stack's.", "check_against_measurements": "This method missed its check: for six elements, differences between mean shifts were 0.32 V off, where 0.25 was allowed and predicting no change gives 0.44. That supports a large change's direction, and not its size. The other quantities are unchecked. No measured shift was compared for Ge.", "limits": "There is no silicon channel, gate metal or fixed charge, and the layer was put at the interface by hand. The potentials have no explicit long-range electrostatics. PET-MAD's energies favour large dipoles more than r²SCAN's do, so it probably exaggerates differences between layers. The slab's free faces can set its gap. The melt's height is fixed by an assumed volume for each oxide, which the added thickness mostly repeats.", "note": "This is one small glass. Its step scatters from glass to glass by 0.6 to 1.2 V, depending on the layer, so only the mean of many is a prediction. A state's shares are as the DFT code divides it among the atoms, and another division would give other shares.", "zero_of_the_shifts": "The blank only adds HfO₂ to HfO₂, which should shift nothing, yet its vacuum step lies 0.26 ± 0.05 V from that of the stack with no layer, for an unknown cause. So the zero of these shifts is unsure by about that much, and those from the blank were mostly more negative than the measured ones.", "threshold_shift_of_all_cells_V": {"mean": -0.325, "standard_error": 0.071, "cells": 128, "mean_from_the_stack_with_no_layer": -0.06}, "r2SCAN": {"vacuum_step_hafnia_less_silica_eV": -1.809, "slab_gap_eV": 3.771, "highest_filled_state_shares": {"O": 0.93, "Si": 0.02, "Hf": 0.0, "Ge": 0.01, "La": 0.03}, "lowest_empty_state_shares": {"O": 0.56, "Si": 0.02, "Hf": 0.15, "Ge": 0.25, "La": 0.01}, "threshold_shift_V": 0.381, "largest_force_left_eV_per_angstrom": 0.059, "dopants": {"Ge": {"effective_coordination_number": 4.15, "oxygen_bond_angstrom": 1.774, "share_of_its_oxygens_on_Si": 0.44, "share_of_its_oxygens_on_Hf": 0.44}, "La": {"effective_coordination_number": 5.54, "oxygen_bond_angstrom": 2.4, "share_of_its_oxygens_on_Si": 0.7, "share_of_its_oxygens_on_Hf": 0.43}}, "Si_O_Si_bridges": 37, "oxygens_on_one_Si": 22, "O_O_bonds": 0}, "structure_from_the_learned_potentials": {"cell_angstrom": [10.5, 10.5, 29.0], "elements": "O Si Si Si O O O Si O O O Si Si O Si O Si Si Si O Si O O Si O O O Si Si O O O O O Si O O Si O O Si O O O O Si O O Si O O O O Si O Si O O O Si Si O O Si O O O O O O O O O O O O O O O Hf O O O Hf O O O Hf O O Hf O Hf O O O O Hf O O O Hf O O Hf O O Hf Hf Hf O O O Hf O Hf O O O O O Hf Hf Hf Hf O O O Hf Hf O O Hf O O O Hf Hf Hf O Hf O O O O Ge La Ge O Ge La O O O O O O O O O O La La Ge O O", "tags": "0011110000011011100100011010011000111010011111001101010011111000110111101221211111121212122121112112222112212112212122121212211112221222112122211111111111111111111111", "positions_angstrom": [[3.377, 3.662, 5.766], [4.443, 4.417, 6.75], [7.284, 6.746, 8.808], [10.121, 3.789, 15.398], [10.418, 7.405, 13.472], [1.526, 5.902, 12.089], [4.053, 10.207, 8.215], [3.452, 9.07, 7.212], [10.32, 10.194, 5.58], [0.429, 7.787, 6.863], [9.6, 4.135, 7.078], [5.633, 1.589, 13.995], [4.519, 0.244, 9.72], [0.727, 4.237, 5.123], [5.636, 5.573, 11.094], [4.174, 1.842, 9.755], [9.506, 8.499, 9.829], [1.226, 7.245, 8.212], [0.24, 4.218, 8.196], [3.501, 4.784, 13.122], [5.361, 7.169, 6.695], [0.87, 9.965, 8.035], [9.397, 2.346, 5.089], [7.881, 9.384, 15.408], [0.49, 1.429, 9.938], [4.699, 8.564, 6.308], [8.954, 2.19, 11.535], [9.644, 3.925, 5.491], [10.428, 0.563, 8.71], [8.578, 10.492, 16.347], [9.302, 10.119, 9.457], [4.219, 6.012, 6.628], [7.773, 5.666, 7.722], [6.551, 6.678, 5.703], [3.518, 10.272, 12.588], [5.49, 4.048, 10.521], [10.181, 3.8, 9.643], [0.819, 9.331, 6.535], [8.813, 9.232, 19.969], [2.749, 7.837, 8.05], [1.814, 3.294, 5.969], [8.482, 7.783, 8.823], [2.441, 0.786, 13.127], [4.568, 2.79, 14.049], [6.148, 1.484, 15.556], [2.963, 5.285, 11.672], [6.019, 4.172, 6.358], [0.948, 5.666, 8.308], [5.139, 7.921, 16.038], [3.874, 8.863, 15.621], [9.992, 1.498, 7.457], [8.886, 8.435, 11.303], [1.41, 1.772, 5.559], [4.156, 3.434, 9.779], [2.364, 9.515, 6.084], [7.235, 5.285, 6.213], [3.007, 8.795, 13.11], [3.668, 10.112, 10.976], [0.481, 7.882, 9.548], [10.398, 2.689, 10.842], [0.94, 6.216, 13.601], [4.112, 3.984, 8.275], [5.928, 7.349, 8.222], [10.37, 1.303, 5.875], [6.88, 6.298, 10.321], [5.013, 0.248, 13.245], [1.483, 3.366, 7.567], [6.066, 10.493, 10.041], [4.865, 7.502, 17.586], [0.817, 3.094, 12.047], [4.129, 6.24, 10.998], [8.346, 4.826, 5.096], [2.882, 4.037, 10.607], [3.494, 5.291, 22.093], [10.493, 0.04, 22.09], [8.651, 1.455, 20.208], [6.993, 7.818, 21.903], [5.186, 6.659, 20.123], [3.175, 9.446, 18.136], [3.577, 8.136, 19.65], [5.132, 9.217, 19.986], [1.745, 1.384, 20.289], [10.477, 9.507, 18.014], [10.494, 3.817, 23.479], [0.272, 4.603, 18.546], [8.742, 2.523, 23.85], [0.191, 4.977, 14.379], [1.744, 1.154, 22.373], [3.225, 1.58, 18.162], [5.243, 7.776, 23.859], [3.494, 3.816, 23.476], [7.031, 9.658, 18.406], [5.245, 1.153, 22.373], [1.665, 6.652, 20.145], [1.137, 8.976, 15.704], [7.09, 4.302, 18.2], [3.492, 2.564, 21.89], [8.707, 0.262, 18.428], [5.329, 1.48, 20.19], [1.747, 4.963, 23.91], [3.494, 0.038, 22.087], [8.744, 6.409, 22.39], [1.743, 2.523, 23.844], [8.776, 3.95, 19.919], [5.181, 4.834, 14.297], [8.744, 10.22, 23.907], [10.494, 5.293, 22.098], [6.911, 8.192, 19.767], [10.493, 9.073, 23.486], [1.695, 0.218, 18.637], [6.922, 1.936, 13.003], [5.244, 2.522, 23.845], [10.486, 2.568, 21.892], [8.818, 5.452, 18.49], [5.244, 4.962, 23.909], [10.438, 8.102, 19.811], [10.485, 7.82, 21.904], [8.741, 7.777, 23.865], [7.04, 4.03, 14.466], [6.992, 2.566, 21.891], [5.38, 6.694, 15.062], [8.743, 1.156, 22.376], [6.987, 2.832, 19.766], [5.246, 6.405, 22.387], [6.995, 3.815, 23.478], [0.925, 3.052, 15.901], [3.23, 5.606, 18.175], [9.265, 2.744, 14.429], [7.068, 3.253, 16.357], [3.494, 9.071, 23.482], [6.996, 5.291, 22.095], [1.745, 10.218, 23.904], [0.013, 2.859, 19.812], [5.243, 10.218, 23.905], [1.741, 7.777, 23.857], [8.746, 4.964, 23.911], [5.364, 5.561, 18.281], [3.627, 2.593, 19.828], [6.994, 9.071, 23.485], [1.975, 3.839, 20.086], [1.744, 6.406, 22.387], [6.995, 0.038, 22.09], [3.491, 7.816, 21.902], [8.96, 6.612, 20.217], [1.663, 9.193, 20.047], [2.47, 8.357, 14.707], [7.669, 0.06, 11.586], [10.304, 8.334, 16.64], [8.603, 4.753, 12.362], [8.253, 3.218, 13.029], [5.165, 0.174, 17.657], [2.17, 6.641, 14.63], [8.981, 4.307, 16.499], [5.083, 3.946, 19.576], [7.192, 6.744, 18.343], [8.82, 8.015, 15.765], [10.288, 7.042, 17.88], [7.81, 9.449, 13.808], [5.363, 4.35, 16.425], [10.494, 1.508, 18.36], [7.228, 1.807, 18.002], [2.075, 2.808, 13.862], [8.295, 6.913, 13.035], [1.819, 5.256, 19.065], [6.361, 9.004, 15.959], [6.044, 5.673, 12.644]]}, "structure_after_r2SCAN": {"cell_angstrom": [10.5, 10.5, 29.0], "elements": "O Si Si Si O O O Si O O O Si Si O Si O Si Si Si O Si O O Si O O O Si Si O O O O O Si O O Si O O Si O O O O Si O O Si O O O O Si O Si O O O Si Si O O Si O O O O O O O O O O O O O O O Hf O O O Hf O O O Hf O O Hf O Hf O O O O Hf O O O Hf O O Hf O O Hf Hf Hf O O O Hf O Hf O O O O O Hf Hf Hf Hf O O O Hf Hf O O Hf O O O Hf Hf Hf O Hf O O O O Ge La Ge O Ge La O O O O O O O O O O La La Ge O O", "tags": "0011110000011011100100011010011000111010011111001101010011111000110111101221211111121212122121112112222112212112212122121212211112221222112122211111111111111111111111", "positions_angstrom": [[3.377, 3.662, 5.766], [4.443, 4.417, 6.75], [7.326, 6.798, 8.757], [10.442, 3.528, 15.278], [10.534, 7.134, 13.567], [1.744, 5.849, 12.053], [4.053, 10.207, 8.215], [3.452, 9.07, 7.212], [10.32, 10.194, 5.58], [0.429, 7.787, 6.863], [9.6, 4.135, 7.078], [5.864, 1.476, 13.895], [4.65, 0.192, 9.667], [0.727, 4.237, 5.123], [5.822, 5.493, 10.998], [4.383, 1.798, 9.72], [9.529, 8.488, 9.776], [1.226, 7.245, 8.212], [0.24, 4.218, 8.196], [3.717, 4.732, 13.127], [5.361, 7.169, 6.695], [0.87, 9.965, 8.035], [9.397, 2.346, 5.089], [8.25, 9.372, 15.27], [0.589, 1.407, 9.893], [4.699, 8.564, 6.308], [9.094, 2.148, 11.492], [9.644, 3.925, 5.491], [10.428, 0.563, 8.71], [8.941, 10.509, 16.165], [9.328, 10.124, 9.48], [4.219, 6.012, 6.628], [7.773, 5.666, 7.722], [6.551, 6.678, 5.703], [3.78, 10.08, 12.537], [5.709, 4.007, 10.353], [10.23, 3.785, 9.652], [0.819, 9.331, 6.535], [9.268, 9.088, 19.804], [2.749, 7.837, 8.05], [1.814, 3.294, 5.969], [8.514, 7.851, 8.708], [2.694, 0.457, 13.273], [4.794, 2.67, 13.966], [6.439, 1.375, 15.427], [3.178, 5.22, 11.673], [6.019, 4.172, 6.358], [0.948, 5.666, 8.308], [5.573, 7.818, 15.838], [4.24, 8.65, 15.446], [9.992, 1.498, 7.457], [8.932, 8.357, 11.246], [1.41, 1.772, 5.559], [4.321, 3.379, 9.737], [2.364, 9.515, 6.084], [7.235, 5.285, 6.213], [3.409, 8.531, 12.949], [3.796, 10.084, 10.925], [0.503, 7.878, 9.55], [10.522, 2.654, 10.806], [1.155, 6.031, 13.58], [4.112, 3.984, 8.275], [5.928, 7.349, 8.222], [10.37, 1.303, 5.875], [7.024, 6.323, 10.283], [5.287, 0.124, 13.126], [1.483, 3.366, 7.567], [6.189, 10.37, 9.936], [5.377, 7.388, 17.391], [0.988, 2.988, 11.993], [4.323, 6.166, 10.965], [8.346, 4.826, 5.096], [3.107, 3.928, 10.676], [3.966, 5.118, 21.875], [10.965, -0.133, 21.872], [9.101, 1.31, 20.002], [7.465, 7.645, 21.684], [5.702, 6.484, 19.941], [3.59, 9.25, 17.906], [3.998, 7.9, 19.369], [5.555, 9.009, 19.716], [2.214, 1.214, 20.072], [10.877, 9.354, 17.802], [10.966, 3.644, 23.26], [0.75, 4.448, 18.315], [9.214, 2.35, 23.632], [0.618, 4.668, 14.3], [2.215, 0.981, 22.154], [3.656, 1.404, 17.944], [5.714, 7.603, 23.64], [3.966, 3.643, 23.257], [7.52, 9.471, 18.199], [5.717, 0.98, 22.154], [2.051, 6.482, 19.989], [1.489, 8.931, 15.487], [7.523, 4.159, 18.023], [3.964, 2.392, 21.671], [9.147, 0.127, 18.238], [5.79, 1.309, 19.975], [2.219, 4.79, 23.691], [3.965, -0.135, 21.868], [9.215, 6.236, 22.171], [2.215, 2.35, 23.625], [9.249, 3.784, 19.688], [5.432, 4.715, 14.226], [9.216, 10.047, 23.688], [10.966, 5.12, 21.879], [7.367, 8.024, 19.558], [10.964, 8.9, 23.267], [2.131, 0.039, 18.409], [7.093, 1.894, 12.881], [5.715, 2.349, 23.626], [10.958, 2.396, 21.673], [9.277, 5.289, 18.276], [5.716, 4.789, 23.69], [10.867, 7.95, 19.598], [10.956, 7.647, 21.685], [9.213, 7.604, 23.646], [7.297, 3.941, 14.343], [7.464, 2.393, 21.672], [5.915, 6.603, 14.874], [9.215, 0.983, 22.157], [7.434, 2.693, 19.567], [5.718, 6.232, 22.168], [7.467, 3.642, 23.259], [1.182, 2.669, 15.738], [3.674, 5.772, 18.111], [9.393, 2.587, 14.396], [7.458, 3.092, 16.189], [3.966, 8.898, 23.263], [7.467, 5.118, 21.876], [2.217, 10.046, 23.685], [0.49, 2.705, 19.598], [5.714, 10.045, 23.686], [2.213, 7.604, 23.638], [9.217, 4.791, 23.692], [5.846, 5.437, 18.092], [4.08, 2.4, 19.612], [7.466, 8.898, 23.266], [2.473, 3.692, 19.836], [2.216, 6.233, 22.168], [7.466, -0.135, 21.872], [3.963, 7.643, 21.683], [9.422, 6.45, 20.008], [2.1, 9.019, 19.814], [2.81, 8.207, 14.554], [7.768, 0.013, 11.52], [10.7, 8.192, 16.417], [8.916, 4.7, 12.364], [8.453, 3.159, 12.96], [5.6, -0.017, 17.54], [2.377, 6.519, 14.603], [9.372, 4.148, 16.378], [5.491, 3.776, 19.32], [7.667, 6.584, 18.133], [9.126, 7.997, 15.697], [10.736, 6.88, 17.637], [8.143, 9.424, 13.679], [5.722, 4.237, 16.308], [10.947, 1.351, 18.176], [7.646, 1.668, 17.828], [2.343, 2.589, 13.717], [8.398, 6.834, 12.958], [2.262, 5.139, 18.87], [6.708, 8.991, 15.772], [6.27, 5.464, 12.533]]}, "run_times": ["melt and quench of 2 cells with the learned potential PET-MAD, 64 runs (166 atoms): 2,904 to 7,029 s each on 4 vCPUs (AMD EPYC, Intel Xeon).", "r²SCAN relaxation, 128 runs (166 atoms): 100 to 1,535 s each on 16 vCPUs (AMD EPYC, Intel Xeon).", "HSE06 single point, 4 runs (166 atoms): 404 to 807 s each on 16 vCPUs (AMD EPYC, Intel Xeon)."]}